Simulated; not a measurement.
{"formula": "NaO3", "space_group": "Imm2", "property": "orbital make-up of the electronic states", "method": {"name": "r²SCAN, with Löwdin's projections of the states", "program": "our DFT code", "known_error": "In our tests on 61 crystals, our DFT code and VASP agreed within 0.05 eV on a centre and 1 point on a share nine times in ten, but another choice of orbitals often changes a share by 10 to 60% of itself, and typically moves a centre by 0.1 eV, or by 0.3 for an early metal's d and 0.7 for a metal's p."}, "notes": ["Our DFT code projects the states on free atoms' orbitals, made orthogonal by Löwdin's method, and our own script averages over energy, so counts and shares are approximate.", "A shell's centre is the mean energy of the middle 80% of its filled states, over all its element's atoms, and its marks are the means around their 10% and 90% points. Its count includes its share of the bonds, so a formally empty shell has one too.", "What a shell has below the lowest energy that is counted, as in the 2s bands of N, O and F, is left out, so its count can be short.", "Energies are from the valence-band top, and states are counted down to −12 eV. A shell may have gaps between its marks, so its centre is a mean and needn't be a level. Weight in a distant band can pull a mark far out, and the centre too.", "The shares of the highest filled and the lowest empty state are means over any states that are degenerate with them. Those within 0.3 eV can differ, since a flatter band nearby can outweigh that state.", "The rest of the states lies in shells that aren't named, such as most elements' outer s, or in no orbital, as between the atoms. Most metals' empty p shells aren't projected on, so their neighbours' counts and shares take in part of that weight.", "The remaining notes are on the crystal's structure and ground state.", "r²SCAN can choose the wrong magnetic order, or give one to a crystal that really has none."], "caution": "The crystal's structure or ground state is in some doubt; see the notes after the results.", "structure": {"cell": {"a": 3.433, "b": 5.307, "c": 5.684}, "sites": [["Na", "2a", 0, 0, 0], ["O", "2a", 0, 0, 0.4871], ["O", "4d", 0, 0.21, 0.6186]], "relaxed_in": "r²SCAN", "starting_structure": "a measured one from the Crystallography Open Database"}, "values": {"filled_shells": {"O 2p": {"electrons_per_atom": 4.0, "centre_eV": -3.85, "lower_mark_eV": -7.6, "upper_mark_eV": -0.7}}, "shares_within_0.3_eV_of_the_valence_band_top_percent": {"O 2p": 98, "the rest": 2}, "shares_within_0.3_eV_of_the_conduction_band_bottom_percent": {"O 2p": 98, "the rest": 2}, "shares_of_the_highest_filled_state_percent": {"O 2p": 99, "the rest": 1}, "shares_of_the_lowest_empty_state_percent": {"O 2p": 97, "the rest": 3}}, "ground_state": {"method": "r²SCAN", "program": "our DFT code", "energy_above_hull_meV_per_atom": 31, "magnetic_order": "antiferromagnetic"}, "notes_on_the_results": {"notes": ["The remaining notes are on the crystal's structure and ground state.", "Where a spin is spread over several atoms, as here, the gap in r²SCAN was typically about half of HSE06's in our tests."]}, "run_times": {"this_property": ["Our DFT code, r²SCAN single point with density of states (8 atoms, 180 k-points, 1,960-point k-mesh for the density of states, spin-polarised): 16 s on 16 vCPUs (AMD EPYC)."]}}